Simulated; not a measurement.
{"property": "adsorption energy", "adsorbate": "H", "adsorbate_name": "hydrogen atom", "adsorbate_formula": "H", "surface": "bare bixbyite Y₂O₃(111)", "series": ["Adsorption of single atoms on bare bixbyite Y₂O₃(111), changing the element", "Adsorption of H on bare oxides, changing the oxide", "Adsorption of H on bixbyite Y₂O₃(111), changing how the surface is ended"], "definition": "The energy of the slab with one adsorbate, less those of the relaxed clean slab and the free adsorbate, so that a negative one means binding. It has no zero-point, thermal or spin–orbit term.", "method": "Plane-wave PAW DFT, with a dipole correction and Gaussian smearing of 0.01 eV, extrapolated to none. r²SCAN+rVV10 relaxed the slabs at a cutoff of 570 eV with the Γ point. rev-vdW-DF2, RPBE-D3, HSE06-D3 and ωB97M-V are self-consistent single points on those structures, at 510 eV (570 for ωB97M-V). D3 is the dftd3 library's, with zero damping for RPBE and Becke–Johnson damping for HSE06. The free adsorbate is in a box, at Γ. The DFT code's cutoffs are the middle of a smooth edge, and its single points have its search for lower electronic states. Its runs with the adsorbate are spin-polarised, with the total moment held.", "slab": "The slab was cut from the bulk crystal, with 3 trilayers, of which the lowest is held. Its back is bare and relaxed. Its cell has 72 O and 48 Y, and one adsorbate on one side, which is 0.52 per nm².", "search": "The learned potential PET-MAD with D3 proposed poses from 64 starts and 8 further moves. DFT took a few steps in 5 trials, and went on to relax 1. The search didn't look for reactions with the surface or for sites beneath it, which may lie lower. Starts were put in contact, so a barrier may lie between the gas and a structure here.", "known_errors": "Against 25 measured energies of small molecules on bare MgO, TiO₂ and ZnO, r²SCAN+rVV10 passed our check. It missed them by 0.12 eV on average (20% of their mean), always binding too strongly, and changes between like cases by 0.08 eV (23%). The other methods' errors in the energies were 9% in rev-vdW-DF2, 17% in RPBE-D3, 24% in HSE06-D3 and 19% in ωB97M-V. None of those adsorbates was a radical or a reactive fragment, so this case counts as unchecked. In 76 adsorptions of molecules on silicon and, less often, its oxide and nitride, mostly weak ones, the mean differences from our values corrected to CCSD(T) were 8% (0.05 eV) for r²SCAN+rVV10, 10% for rev-vdW-DF2, 12% for ωB97M-V, 15% for RPBE-D3 and 17% for HSE06-D3. In 70 random cases, two searches that were at least as thorough as this one differed by over 0.05 eV in five (by up to 1.2 eV, or about 50%), and in a sixth only one of them found a minimum with the molecule whole. So a lower structure is missed in a few per cent or more. In 25 cases, 1.3 to 2 times the area moved the energy by 0.02 eV on average (1%), and 0.19 at most. In 27 cases on nine crystalline faces, a slab half as thick again moved it by 0.01 eV on average (1%) and 0.08 at most, but on rutile TiO₂(110) the thickness moved it by up to 0.3 eV (12%).", "doubts": ["Some of these results are doubtful; see the notes after them."], "adsorption_energy_eV": {"r²SCAN+rVV10": -2.05, "rev-vdW-DF2": -2.05, "RPBE-D3": -1.81, "HSE06-D3": -2.01, "ωB97M-V": -1.82}, "agreement": "The 5 functionals agree on the sign. They span 0.24 eV, or 12% of r²SCAN+rVV10's value.", "the_same_from_half_of_H2_eV": {"r²SCAN+rVV10": 0.28, "rev-vdW-DF2": 0.38, "RPBE-D3": 0.48, "HSE06-D3": 0.26, "ωB97M-V": 0.54}, "in_r²SCAN+rVV10": {"geometry": {"about": "A bond here is a distance within 0.4 Å of the sum of two covalent radii, or 0.3 Å with H.", "binding": "It is bonded to 1 O of the surface.", "bonds_to_the_surface": {"adsorbate H to surface O (which had bonds to 3 Y)": {"ang": [0.96], "bond_index_ICOBI": [0.81]}}, "height_of_its_lowest_H_over_the_outermost_O_ang": 1.1, "largest_move_in_the_slab_but_for_H_ang": {"O": 0.21}, "shortest_distance_to_its_periodic_images_ang": 14.97}, "parts_of_the_energy_eV": {"straining_the_slab": 1.2, "joining_the_two_in_those_shapes": -3.25}, "rVV10's_term_within_the_whole_eV": -0.09, "bader_charges_e": {"net_on_the_adsorbate's_atoms": 0.57, "at_its_closest_bonds_before_and_after": {"surface O (which had bonds to 3 Y)": [-1.44, -1.38]}}, "shift_of_the_vacuum_level_on_adsorption_eV": 0.14, "moments_muB": {"free_adsorbate": 1.0, "clean_slab": 0.0, "slab_with_the_adsorbate": 1.0, "of_which_on_the_adsorbate_by_hirshfeld": 0.01, "largest_on_an_atom_of_the_slab": {"Y": 0.24}}, "vibrations": {"about": "Harmonic and unscaled. The slab is fixed. Modes against the surface are rough, and those under 100 cm⁻¹ aren't listed.", "adsorbed_per_cm": [3714, 577, 516], "change_of_zero_point_energy_on_adsorption_eV": 0.3}, "structure": {"about": "In Å, from the slab's nearest atom, with z along the outward normal.", "cell_ang": [[14.966, 0.0, 0.0], [-7.483, 12.961, 0.0], [0.0, 0.0, 25.0]], "adsorbate": ["H 0.03 -0.14 0.95"], "nearest_atoms_of_the_slab": ["O 0.00 0.00 0.00", "Y -0.10 -1.99 -1.33", "Y 1.84 1.10 -1.06", "Y -1.78 1.26 -1.04", "O -2.00 -0.77 -1.99", "O 3.55 0.01 -0.22", "O 1.54 -3.21 -0.53", "O 1.79 -0.92 -2.27", "O -0.02 1.92 -2.22", "O 1.80 3.12 -0.21"]}}, "orbital_levels_from_the_vacuum_eV": {"about": "A thin slab's edges differ from a thick crystal's, and may be those of either face. An empty level within 1.2 eV of the vacuum is left out.", "r²SCAN+rVV10": {"clean_slab_over_the_whole_zone": {"highest_filled": -5.7, "lowest_empty": -2.19}, "free_adsorbate": {"highest_filled": -7.98}, "with_the_adsorbate_on_the_mesh": {"highest_filled": -2.87, "lowest_empty": -2.34, "shares_of_those_on_the_adsorbate": [0.06, 0.01]}}, "HSE06": {"clean_slab_over_the_whole_zone": {"highest_filled": -6.37, "lowest_empty": -1.99}, "free_adsorbate": {"highest_filled": -8.71}, "with_the_adsorbate_on_the_mesh": {"highest_filled": -2.83, "lowest_empty": -2.14, "shares_of_those_on_the_adsorbate": [0.07, 0.01]}}}, "notes_on_the_results": {"doubts": ["In ωB97M-V, the DFT code gave the warning negative_inverse_mass for the slab with the adsorbate."]}, "runs_below": "They are those on the slab with its adsorbate, and any that ran out of memory. The references' had like inputs, and are left out with their warnings. The first steps were stopped after six on purpose, which the DFT code can call a failure.", "run_times": ["search for poses with the learned potential PET-MAD-S 1.6.0 and D3 (121 atoms): 558 s on 16 vCPUs (AMD EPYC).", "run in the DFT code that needed more memory, 2 runs: 138 to 223 s each on 8 vCPUs (AMD EPYC).", "r²SCAN+rVV10 first steps from several poses in the DFT code (121 atoms): 582 s on 16 vCPUs (AMD EPYC).", "r²SCAN+rVV10 first steps from several poses in the DFT code (121 atoms): 248 s on 8 vCPUs (AMD EPYC).", "r²SCAN+rVV10 forces at displaced structures, for vibrations, in the DFT code (121 atoms): 442 s on 16 vCPUs (AMD EPYC).", "r²SCAN+rVV10 single point (121 atoms): 693 s on 8 vCPUs (AMD EPYC).", "rev-vdW-DF2 and RPBE single points (121 atoms): 423 s on 8 vCPUs (AMD EPYC).", "HSE06 single point (121 atoms): 31 s on one H200.", "ωB97M-V single point (121 atoms): 800 s on one H200."]}